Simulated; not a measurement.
{"formula": "CsNa2Be6(BO3)5", "space_group": "C2", "property": "Bader charges", "method": {"name": "r²SCAN, with Bader's analysis of the density", "program": "our DFT code", "known_error": "In our tests on over 100 crystals, our DFT code's and VASP's mean charges of an element differed by 0.01 e in the median, and by about 0.3 e at most, in perchlorates, where our DFT code's match a calculation with all the electrons."}, "notes": ["A Bader charge is not an oxidation state: in a salt it's usually smaller, and in an alloy it also counts how the atoms share the space.", "Our own script averages the atoms' charges, and gives any maximum of the density on a bond between two like atoms of a non-metal or metalloid to those atoms.", "The remaining notes are on the crystal's structure and ground state.", "The gap in r²SCAN is typically 20 to 30% too narrow, by our tests."], "values": {"mean_charges_e": {"Cs": 0.91, "Na": 0.89, "Be": 1.76, "B": 2.42, "O": -1.69}, "mean_basin_volumes_Å3": {"Cs": 38.5, "Na": 8.9, "Be": 1.3, "B": 1.7, "O": 16.3}}, "structure": {"cell": {"a": 13.872, "b": 4.418, "c": 10.848, "beta": 103.19}, "sites": [["Cs", "2a", 0, 0.0036, 0], ["Na", "4c", 0.1859, 0.4817, 0.5412], ["Be", "4c", 0.0125, 0.4754, 0.6346], ["Be", "4c", 0.1423, 0.975, 0.7017], ["Be", "4c", 0.2426, 0.4783, 0.0777], ["B", "2b", 0, 0.9692, 0.5], ["B", "4c", 0.1619, 0.4763, 0.8357], ["B", "4c", 0.1661, 0.4908, 0.2758], ["O", "2b", 0, 0.2784, 0.5], ["O", "4c", 0.0538, 0.8116, 0.6011], ["O", "4c", 0.0886, 0.4959, 0.3325], ["O", "4c", 0.1096, 0.3217, 0.7313], ["O", "4c", 0.1553, 0.4941, 0.1478], ["O", "4c", 0.1636, 0.7857, 0.8346], ["O", "4c", 0.2116, 0.3196, 0.9394], ["O", "4c", 0.2386, 0.9826, 0.6422]], "relaxed_in": "r²SCAN", "starting_structure": "a measured one from the Crystallography Open Database"}, "ground_state": {"method": "r²SCAN", "program": "our DFT code", "energy_above_hull_meV_per_atom": 7, "magnetic_order": "none"}, "run_times": {"this_property": ["Our DFT code, r²SCAN single point with Bader charges (29 atoms, 144 k-points): 22 s on 16 vCPUs (AMD EPYC)."]}}